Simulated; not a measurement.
{"formula": "Ca4Au3", "space_group": "R-3m", "property": "optical response and colour of a metal", "method": {"name": "r²SCAN", "program": "dft", "known_error": "In our tests on 21 metals, its reflectance near 633 nm missed the measured one by 4 percentage points in the median, but by 19 to 28 in copper, TiN and AuAl₂, and in an earlier test by 38 in VN."}, "notes": ["The spectrum is that of independent particles, without local fields or spin–orbit coupling. The free electrons' damping isn't calculated, but taken as 0.1 eV. The transitions between bands are smeared by 0.1 eV, and their lifetimes, which would smooth peaks and dips, are left out.", "A reflectance is a flat surface's at normal incidence, and the colour is that of its mirror reflection in daylight. They and ε are means over polarisations. The film is free-standing and has that mean ε, and the sunlight is AM1.5G. The sphere is far smaller than the wavelength, and a value for a range is a mean over photon energy. The dip is the lowest clear local minimum from 390 to 750 nm, and its place is only rough.", "r²SCAN puts the filled d bands of Au too high, so any transitions from them begin too low, in a true metal by some tenths of an eV.", "The lowest plasmon is taken as the first energy at which ε₁ rises through zero with an ε₂ under 2, or under 5 if that zero is sharp. The strongest peak of energy loss can lie far higher. Over 8 eV ε₁ often grazes zero, so the plasmon can be many eV wide, and another zero could have counted. Its energy hasn't been tested against measurement."], "values": {"unscreened_plasma_energy_of_free_electrons_eV": 3.51, "least_unscreened_plasma_energy_over_polarisations_eV": 3.36, "polarisation_of_plasmon_and_onset": "none, as they are those of the mean ε", "lowest_plasmon_eV": 10.47, "interband_onset_eV": null, "reflectance_percent": {"450 nm": 36, "550 nm": 70, "633 nm": 78, "650 nm": 77}, "permittivity_at_633_nm": {"ε1": -11, "ε2": 5.9}, "dip_in_reflectance": {"wavelength_nm": 410, "reflectance_percent": 23}, "interband_ε2": {"0.5 eV": 78, "0.75 eV": 64, "1 eV": 43, "1.25 eV": 22, "1.5 eV": 13, "2 eV": 5.1, "3 eV": 3.2, "5 eV": 4.4}, "plasmonic_quality_−ε1/ε2_at_633_nm": 1.9, "colour_CIELAB": {"L*": 87, "a*": -5, "b*": 31, "C*": 32}, "sunlight_absorbed_by_an_opaque_piece_percent": 31, "daylight_through_a_10_nm_film_percent": 60, "width_of_hyperbolic_range_eV": 0.0, "absorption_of_a_small_sphere_in_water_um2_per_um3": {"400 to 700 nm": 49, "700 to 1350 nm": 4.5}, "mean_interband_ε2_from_800_to_2500_nm": 42}, "structure": {"cell": {"a": 5.072, "c": 25.044}, "sites": [["Ca", "6c", 0, 0, 0.1244], ["Ca", "6c", 0, 0, 0.3741], ["Au", "3a", 0, 0, 0], ["Au", "6c", 0, 0, 0.2482]], "relaxed_in": "r²SCAN", "starting_structure": "a calculated one from the Alexandria database"}, "ground_state": {"method": "r²SCAN", "program": "dft", "energy_above_hull_meV_per_atom": 58, "magnetic_order": "none"}, "notes_on_the_results": {"notes": ["The free electrons' plasma energy is 3.51 eV (3.6 across c and 3.4 along c). The mean ε₁ first rises through zero at 2.98 eV, but with an ε₂ of 3.2 that is too damped to count as a plasmon. With such a loss a zero counts only if its width is under a fifth of its energy, and this one's width is 0.80 eV. The lowest zero that is sharp, or has little loss, is the plasmon at 10.47 eV.", "Up to 8 eV, the mean ε₂ of the transitions between bands has local peaks of 5.3 at 3.4 eV, 4.7 at 4.6 eV and 4.4 at 6.0 eV. It is already over 1 at 0.3 eV, the lowest energy that is looked at, so no onset is given. A clear window, in which it stays under 1 just above the plasmon, is looked for only where the plasmon lies under 5 eV.", "Between 0.5 and 5 eV, a small sphere of it in water absorbs with its most prominent peak at 2.51 eV, where its cross-section for each volume is 106 μm² per μm³ and ε is −3.1 + 2.4i for the polarisation that absorbs most. The sphere's plasmon needs ε₁ near −3.5 and a small ε₂.", "From 4.68 eV to 4.82 eV, ε₁ is negative for one polarisation and positive for another, and that is the widest of several such stretches. But to count as hyperbolic it has to be larger in size than ε₂ in both, and no such range is 0.05 eV wide. Within that stretch it comes nearest at 4.76 eV, where ε is 0.53 + 4.4i across c and −0.18 + 4.4i along c."]}, "run_times": {"this_property": ["r²SCAN single point with independent-particle optics (7 atoms, 392 k-points, 122 bands, k·p interpolation between the k-points): 62 s on 4 vCPUs (AMD EPYC)."]}}